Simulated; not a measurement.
{"material": "amorphous SiO₂/largely crystalline HfO₂ with an oxide layer of 75% Ge and 25% Ba", "family": "dipole layers between amorphous silica and largely crystalline hafnia", "design": {"dopant": "Ba", "codopant": "Ge", "share": 75}, "added_cations_1e14_per_cm2": {"Ba": 1.81, "Ge": 5.44}, "method": "Learned potentials made this structure. NEP89 quenched the two films, and PET-MAD relaxed them, and then, with every mass set to 25 u, melted the middle of the stack at 5000 K, held it at 3200 K for 4.5 ps, cooled it to 1400 K in 9 ps and then to 100 K, and relaxed it. r²SCAN at 500 eV (PAW, Γ point, dipole correction) then relaxed it for up to 12 steps, towards 0.12 eV/Å. Atoms tagged 0 stayed where the potentials put them, and those tagged 2 moved as one body. The undoped stacks' and crystalline oxides' values were calculated beforehand in the DFT code, with the same PAW files. A threshold shift is the vacuum step of a blank, which is the same stack with a layer of HfO₂, less this stack's.", "check_against_measurements": "This method missed its check: for six elements, differences between mean shifts were 0.32 V off, where 0.25 was allowed and predicting no change gives 0.44. That supports a large change's direction, and not its size. The other quantities are unchecked. No measured shift was compared for Ba. No measured shift was compared for Ge.", "limits": "There is no silicon channel, gate metal or fixed charge, and the layer was put at the interface by hand. The potentials have no explicit long-range electrostatics. PET-MAD's energies favour large dipoles more than r²SCAN's do, so it probably exaggerates differences between layers. The slab's free faces can set its gap. The melt's height is fixed by an assumed volume for each oxide, which the added thickness mostly repeats.", "note": "This is one small glass. Its step scatters from glass to glass by 0.6 to 1.2 V, depending on the layer, so only the mean of many is a prediction. A state's shares are as the DFT code divides it among the atoms, and another division would give other shares.", "zero_of_the_shifts": "The blank only adds HfO₂ to HfO₂, which should shift nothing, yet its vacuum step lies 0.26 ± 0.05 V from that of the stack with no layer, for an unknown cause. So the zero of these shifts is unsure by about that much, and those from the blank were mostly more negative than the measured ones.", "threshold_shift_of_all_cells_V": {"mean": -0.513, "standard_error": 0.077, "cells": 126, "mean_from_the_stack_with_no_layer": -0.243}, "r2SCAN": {"vacuum_step_hafnia_less_silica_eV": -1.916, "slab_gap_eV": 3.246, "highest_filled_state_shares": {"O": 0.91, "Si": 0.01, "Hf": 0.01, "Ge": 0.03, "Ba": 0.04}, "lowest_empty_state_shares": {"O": 0.47, "Si": 0.0, "Hf": 0.37, "Ge": 0.15, "Ba": 0.0}, "threshold_shift_V": 0.626, "largest_force_left_eV_per_angstrom": 0.065, "dopants": {"Ba": {"effective_coordination_number": 6.12, "oxygen_bond_angstrom": 2.685, "share_of_its_oxygens_on_Si": 0.18, "share_of_its_oxygens_on_Hf": 0.64}, "Ge": {"effective_coordination_number": 3.97, "oxygen_bond_angstrom": 1.762, "share_of_its_oxygens_on_Si": 0.13, "share_of_its_oxygens_on_Hf": 0.7}}, "Si_O_Si_bridges": 46, "oxygens_on_one_Si": 4, "O_O_bonds": 0}, "structure_from_the_learned_potentials": {"cell_angstrom": [10.5, 10.5, 29.0], "elements": "O Si O Si O O O Si Si Si Si O O O O O O O Si O O O O O O O O Si Si O O O Si Si Si Si O O O O O Si O Si Si O O Si O O O Si Si Si O O Si O O O O O O O O O O Si Si O O Si O O O Hf Hf O O O O Hf Hf O O Hf O O O Hf Hf O Hf O O O O O O Hf Hf Hf O Hf Hf O O O O O O O O O Hf Hf Hf O O O O Hf Hf O O O Hf O O Hf O Hf Hf O Hf O O O O Hf O O O O O Ge Ge O O O O Ge Ge O Ge O O Ba O Ba Ge O O O O O", "tags": "0001110010001000011100110010001011000011000011100001111111001111101111101221112211222212211111211122221112111111111222212222221111212121221222221111111111111111111111", "positions_angstrom": [[5.39, 8.342, 5.702], [2.246, 3.444, 5.785], [2.34, 6.485, 7.77], [2.408, 8.931, 11.392], [2.824, 8.131, 16.781], [6.404, 8.959, 12.335], [1.194, 2.421, 5.068], [0.856, 8.887, 6.284], [7.818, 4.341, 9.976], [4.861, 2.137, 6.4], [2.404, 6.354, 6.14], [0.125, 1.775, 7.393], [9.606, 9.514, 10.269], [1.341, 10.381, 5.846], [5.27, 7.155, 8.017], [6.27, 3.005, 6.412], [5.158, 4.375, 8.26], [3.248, 3.717, 9.792], [1.625, 1.29, 11.112], [5.455, 6.586, 12.381], [3.773, 2.955, 5.493], [7.704, 4.504, 8.296], [8.952, 9.561, 12.831], [4.098, 4.448, 12.11], [3.962, 6.274, 5.772], [1.108, 8.76, 7.881], [2.411, 8.055, 10.024], [6.443, 4.4, 7.265], [5.823, 9.786, 6.315], [7.312, 9.922, 5.726], [7.889, 7.495, 14.133], [1.628, 7.661, 5.545], [5.653, 5.012, 12.174], [6.804, 1.67, 10.794], [0.986, 2.712, 8.373], [5.941, 8.342, 8.873], [6.418, 5.698, 6.273], [5.719, 9.681, 7.944], [2.615, 0.013, 11.091], [0.912, 8.783, 12.069], [4.353, 1.982, 7.951], [0.433, 1.247, 5.889], [5.031, 0.62, 5.842], [8.786, 10.09, 6.279], [10.141, 9.788, 11.78], [5.137, 8.295, 10.244], [3.666, 8.487, 12.308], [1.553, 7.498, 8.783], [9.752, 8.802, 6.016], [9.444, 0.815, 5.427], [1.853, 4.984, 5.45], [2.762, 3.959, 11.319], [0.171, 5.135, 10.07], [5.164, 8.063, 11.838], [0.231, 0.812, 11.815], [2.254, 2.543, 11.932], [7.588, 8.883, 13.463], [5.435, 2.318, 10.201], [0.121, 3.906, 9.02], [8.699, 10.322, 7.894], [7.537, 8.328, 9.172], [9.124, 5.118, 10.606], [6.482, 4.886, 10.757], [0.355, 6.591, 9.399], [1.432, 1.732, 9.572], [2.088, 3.343, 7.384], [1.392, 4.902, 11.178], [8.303, 9.767, 9.352], [4.558, 3.106, 9.084], [7.951, 2.777, 10.432], [7.292, 0.302, 10.089], [5.295, 6.881, 6.415], [1.718, 2.318, 14.946], [7.752, 0.824, 23.928], [7.424, 9.574, 22.115], [5.037, 6.092, 19.831], [10.069, 2.537, 19.736], [0.846, 8.009, 20.3], [10.193, 0.829, 23.877], [4.895, 9.58, 21.918], [6.831, 1.988, 15.079], [9.781, 6.156, 19.721], [1.061, 4.324, 22.404], [2.501, 4.323, 23.93], [4.942, 7.829, 23.877], [8.898, 6.074, 23.504], [8.818, 2.51, 17.938], [7.752, 4.324, 23.932], [2.174, 2.574, 22.116], [1.764, 4.509, 18.184], [7.404, 0.833, 18.539], [2.132, 6.763, 14.262], [4.806, 4.711, 16.67], [6.238, 2.51, 18.282], [2.502, 0.823, 23.93], [8.645, 5.884, 18.067], [8.691, 0.849, 20.051], [8.789, 7.874, 19.928], [7.424, 2.576, 22.116], [3.646, 6.074, 23.505], [3.647, 9.573, 23.503], [6.311, 4.326, 22.405], [6.939, 4.465, 16.201], [7.614, 4.253, 18.331], [9.85, 9.521, 19.865], [2.174, 9.574, 22.115], [3.214, 6.41, 19.407], [4.325, 3.191, 15.576], [0.797, 6.317, 18.381], [0.877, 4.236, 20.11], [9.136, 3.504, 14.694], [4.851, 6.433, 15.577], [5.952, 0.723, 20.248], [0.475, 4.351, 16.683], [4.88, 2.646, 19.77], [1.06, 0.824, 22.404], [8.898, 2.575, 23.505], [10.193, 4.33, 23.874], [10.147, 2.581, 21.92], [9.898, 8.105, 16.074], [7.752, 7.824, 23.929], [1.062, 7.824, 22.402], [8.897, 9.574, 23.504], [2.502, 7.823, 23.928], [10.146, 9.583, 21.918], [10.145, 6.083, 21.918], [2.206, 0.701, 18.574], [5.962, 5.691, 18.128], [0.755, 0.779, 20.229], [2.128, 7.852, 18.614], [2.174, 6.073, 22.115], [0.026, 2.604, 15.938], [6.311, 7.824, 22.404], [3.85, 3.93, 18.561], [6.311, 0.824, 22.403], [5.773, 7.937, 20.222], [7.424, 6.073, 22.118], [10.193, 7.829, 23.874], [3.414, 9.417, 19.3], [3.647, 2.573, 23.506], [4.896, 2.58, 21.921], [4.942, 4.328, 23.876], [4.942, 0.826, 23.876], [4.895, 6.083, 21.92], [6.542, 4.316, 13.349], [6.057, 0.88, 13.982], [3.337, 1.784, 15.352], [3.148, 0.917, 16.865], [6.052, 4.335, 20.298], [8.756, 9.888, 17.918], [2.89, 5.434, 16.746], [7.381, 3.603, 14.736], [5.119, 9.588, 19.782], [6.56, 1.402, 12.373], [10.097, 9.619, 16.746], [4.311, 0.819, 14.193], [8.814, 4.21, 19.977], [7.162, 7.716, 16.674], [0.79, 9.569, 18.182], [10.246, 6.242, 14.392], [3.12, 6.865, 15.605], [1.044, 2.388, 18.16], [10.286, 0.608, 15.962], [6.915, 9.94, 14.556], [3.353, 1.495, 19.868], [6.062, 9.797, 18.266]]}, "structure_after_r2SCAN": {"cell_angstrom": [10.5, 10.5, 29.0], "elements": "O Si O Si O O O Si Si Si Si O O O O O O O Si O O O O O O O O Si Si O O O Si Si Si Si O O O O O Si O Si Si O O Si O O O Si Si Si O O Si O O O O O O O O O O Si Si O O Si O O O Hf Hf O O O O Hf Hf O O Hf O O O Hf Hf O Hf O O O O O O Hf Hf Hf O Hf Hf O O O O O O O O O Hf Hf Hf O O O O Hf Hf O O O Hf O O Hf O Hf Hf O Hf O O O O Hf O O O O O Ge Ge O O O O Ge Ge O Ge O O Ba O Ba Ge O O O O O", "tags": "0001110010001000011100110010001011000011000011100001111111001111101111101221112211222212211111211122221112111111111222212222221111212121221222221111111111111111111111", "positions_angstrom": [[5.39, 8.342, 5.702], [2.246, 3.444, 5.785], [2.34, 6.485, 7.77], [2.357, 8.974, 11.399], [2.809, 8.888, 16.588], [6.312, 9.18, 12.324], [1.194, 2.421, 5.068], [0.856, 8.887, 6.284], [7.816, 4.402, 9.956], [4.861, 2.137, 6.4], [2.404, 6.354, 6.14], [0.125, 1.775, 7.393], [9.593, 9.606, 10.254], [1.341, 10.381, 5.846], [5.27, 7.155, 8.017], [6.27, 3.005, 6.412], [5.158, 4.375, 8.26], [3.238, 3.748, 9.761], [1.652, 1.351, 11.104], [5.491, 6.731, 12.319], [3.773, 2.955, 5.493], [7.704, 4.504, 8.296], [8.892, 9.778, 12.785], [4.085, 4.591, 12.044], [3.962, 6.274, 5.772], [1.108, 8.76, 7.881], [2.368, 8.056, 10.056], [6.443, 4.4, 7.265], [5.823, 9.786, 6.315], [7.312, 9.922, 5.726], [7.764, 7.863, 14.204], [1.628, 7.661, 5.545], [5.635, 5.164, 12.076], [6.818, 1.758, 10.773], [0.986, 2.712, 8.373], [5.941, 8.342, 8.873], [6.418, 5.698, 6.273], [5.719, 9.681, 7.944], [2.599, 0.048, 11.082], [0.844, 8.885, 12.052], [4.353, 1.982, 7.951], [0.433, 1.247, 5.889], [5.031, 0.62, 5.842], [8.786, 10.09, 6.279], [10.11, 9.927, 11.753], [5.107, 8.373, 10.223], [3.64, 8.579, 12.3], [1.553, 7.498, 8.783], [9.752, 8.802, 6.016], [9.444, 0.815, 5.427], [1.853, 4.984, 5.45], [2.764, 4.025, 11.28], [0.16, 5.152, 10.049], [5.139, 8.206, 11.819], [0.238, 0.929, 11.794], [2.312, 2.596, 11.91], [7.496, 9.204, 13.436], [5.424, 2.367, 10.211], [0.121, 3.906, 9.02], [8.699, 10.322, 7.894], [7.528, 8.36, 9.212], [9.118, 5.168, 10.589], [6.468, 4.986, 10.678], [0.335, 6.599, 9.36], [1.471, 1.75, 9.558], [2.088, 3.343, 7.384], [1.388, 4.941, 11.144], [8.275, 9.816, 9.356], [4.546, 3.116, 9.074], [7.961, 2.845, 10.394], [7.274, 0.369, 10.087], [5.295, 6.881, 6.415], [1.837, 3.163, 14.863], [7.722, 1.726, 23.728], [7.393, 10.476, 21.915], [5.063, 6.986, 19.628], [10.054, 3.401, 19.544], [0.834, 8.877, 20.106], [10.162, 1.731, 23.677], [4.865, 10.482, 21.718], [6.963, 2.409, 15.12], [9.792, 7.013, 19.516], [1.031, 5.226, 22.203], [2.47, 5.224, 23.73], [4.912, 8.73, 23.677], [8.867, 6.976, 23.303], [8.856, 3.359, 17.731], [7.721, 5.226, 23.732], [2.144, 3.476, 21.916], [1.769, 5.355, 17.981], [7.408, 1.702, 18.298], [2.023, 7.466, 14.142], [4.823, 5.496, 16.459], [6.262, 3.386, 18.133], [2.471, 1.725, 23.73], [8.658, 6.731, 17.866], [8.67, 1.726, 19.84], [8.788, 8.739, 19.711], [7.394, 3.477, 21.916], [3.616, 6.975, 23.304], [3.617, 10.474, 23.303], [6.281, 5.227, 22.205], [6.959, 5.108, 16.029], [7.631, 5.097, 18.118], [9.837, 10.39, 19.661], [2.143, 10.476, 21.915], [3.244, 7.222, 19.157], [4.484, 3.918, 15.372], [0.809, 7.173, 18.183], [0.857, 5.12, 19.918], [9.15, 4.091, 14.594], [4.834, 7.21, 15.376], [5.954, 1.599, 20.05], [0.434, 5.189, 16.523], [4.862, 3.509, 19.573], [1.03, 1.726, 22.204], [8.867, 3.476, 23.305], [10.162, 5.231, 23.674], [10.116, 3.483, 21.719], [9.833, 8.918, 15.905], [7.722, 8.726, 23.729], [1.031, 8.726, 22.202], [8.867, 10.476, 23.304], [2.471, 8.724, 23.728], [10.115, 10.485, 21.718], [10.115, 6.985, 21.718], [2.213, 1.542, 18.437], [5.963, 6.492, 17.919], [0.735, 1.654, 20.04], [2.132, 8.698, 18.423], [2.144, 6.974, 21.915], [0.109, 3.376, 15.835], [6.281, 8.726, 22.204], [3.829, 4.706, 18.318], [6.28, 1.725, 22.203], [5.784, 8.835, 20.003], [7.394, 6.975, 21.917], [10.162, 8.731, 23.674], [3.418, 10.25, 19.113], [3.616, 3.475, 23.305], [4.866, 3.482, 21.721], [4.911, 5.23, 23.676], [4.912, 1.727, 23.676], [4.865, 6.984, 21.72], [6.528, 4.479, 13.242], [6.111, 1.342, 14.004], [3.433, 2.546, 15.235], [3.224, 1.754, 16.781], [6.003, 5.218, 20.117], [8.777, 10.763, 17.717], [2.887, 6.166, 16.508], [7.405, 4.061, 14.693], [5.116, 10.489, 19.584], [6.657, 1.609, 12.371], [10.116, 10.422, 16.554], [4.368, 1.43, 14.184], [8.801, 5.069, 19.782], [7.15, 8.563, 16.64], [0.805, 10.403, 17.999], [10.168, 6.86, 14.421], [3.098, 7.621, 15.403], [1.056, 3.229, 17.98], [10.402, 1.392, 15.775], [6.879, 10.335, 14.502], [3.366, 2.311, 19.737], [6.037, 10.696, 18.053]]}, "run_times": ["melt and quench of 2 cells with the learned potential PET-MAD, 64 runs (166 atoms): 2,185 to 6,612 s each on 4 vCPUs (AMD EPYC, Intel Xeon).", "r²SCAN relaxation, 128 runs (166 atoms): 106 to 1,053 s each on 16 vCPUs (AMD EPYC, Intel Xeon).", "HSE06 single point, 4 runs (166 atoms): 388 to 528 s each on 16 vCPUs (AMD EPYC)."]}